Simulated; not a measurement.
{"formula": "Y5V2O12", "space_group": "C2/m", "property": "band gap and magnetic moments under pressure", "method": {"name": "r²SCAN+U (U = 1 eV on V), from cells of slightly less and more volume with the shape and atoms relaxed, at 0 K", "program": "dft", "known_error": "In our tests of r²SCAN on nine mostly stiff crystals without moments, the gap's dE/d ln V was on average 1.0 eV from the measured one and its dE/dP 7 meV per GPa, though a soft crystal's error per GPa can be many times that, and those tests say nothing of a magnet's slopes."}, "notes": ["The remaining notes are on the crystal's structure and ground state.", "r²SCAN+U can choose the wrong magnetic order, or give one to a crystal that really has none.", "A U can give moments to a compound with one d electron that really has none, as it does the metal SrVO₃, and VO₂, whose ions really pair."], "caution": "Some of these results are doubtful; see the notes after them.", "structure": {"cell": {"a": 12.128, "b": 5.733, "c": 7.27, "beta": 107.52}, "sites": [["Y", "2a", 0, 0, 0], ["Y", "4i", 0.3068, 0, 0.1421], ["Y", "4i", 0.3113, 0, 0.6699], ["V", "4h", 0, 0.2318, 0.5], ["O", "4i", 0.001, 0, 0.6844], ["O", "4i", 0.4997, 0, 0.323], ["O", "8j", 0.1537, 0.2504, 0.0766], ["O", "8j", 0.1582, 0.2572, 0.5781]], "relaxed_in": "r²SCAN+U (U = 1 eV on V)", "starting_structure": "a calculated one from the Alexandria database"}, "values": {"gap_slope_with_pressure_meV_per_GPa": 9.4, "gap_slope_with_log_volume_eV": -1.6, "least_direct_gap_slope_with_log_volume_eV": -2.41, "log_moment_slope_with_log_volume": 0.59, "hydrostatic_bulk_modulus_GPa": 170}, "ground_state": {"method": "r²SCAN+U", "program": "dft", "energy_above_hull_meV_per_atom": 11, "band_gap_eV": 0.91, "magnetic_order": "antiferromagnetic", "kind_of_order_is_decided_in_this_method": false}, "notes_on_the_results": {"notes": ["With 2% less and more volume (steps of 0.02 in ln V), and the shape and atoms relaxed, in the same magnetic order, the pressure changes by +3.56 and −3.26 GPa, which is a bulk modulus of 170 GPa. Each 1% of volume changes a by 0.27%, b by 0.34% and c by 0.39%, and the angles too.", "The r²SCAN+U gap changes by +32 meV when squeezed and by −32 meV when stretched, so dE/d ln V is −1.60 eV and dE/dP is 9.4 meV per GPa.", "The least direct gap changes by +48 meV when squeezed and by −48 meV when stretched, so its dE/d ln V is −2.41 eV and its dE/dP is 14.1 meV per GPa.", "The integral of the spin density's size, which is 0.07 μB per atom, changes by −1.18% when squeezed and by +1.20% when stretched, so d ln m/d ln V is 0.59.", "Its elastic constants didn't settle whether the structure is mechanically stable, and these results are for it with its symmetry kept.", "The remaining notes are on the crystal's structure and ground state.", "The magnetic order is undecided, since the lowest states are too close to rank with confidence.", "The gap depends on the order: in r²SCAN+U and on the same k-points, another state, with a net moment of 1.0 μB per formula unit, has a gap that is 0.13 eV narrower."]}, "run_times": {"this_property": ["r²SCAN+U relaxation in a fixed cell, 7 runs (38 atoms, 108 k-points, spin-polarised): from 77 s (3 steps) to 5.4 min (6 steps) on 16 vCPUs, summing to 21 min.", "r²SCAN+U single point with band energies, 3 runs (38 atoms, 108 k-points, bands at 35 k-points, spin-polarised): 44 s to 2.0 min each on 16 vCPUs (AMD EPYC), summing to 3.8 min.", "Together these used 6.6 vCPU-hours."]}}